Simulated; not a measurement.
{"formula": "ZnCrO(AsO4)", "space_group": "Pnma", "property": "Bader charges", "method": {"name": "r²SCAN+U (U = 1 eV on Cr), with Bader's analysis of the density", "program": "our DFT code", "known_error": "In our tests on over 100 crystals, our DFT code's and VASP's mean charges of an element differed by 0.01 e in the median, and by about 0.3 e at most, in perchlorates, where our DFT code's match a calculation with all the electrons."}, "notes": ["A Bader charge is not an oxidation state: in a salt it's usually smaller, and in an alloy it also counts how the atoms share the space.", "Our own script averages the atoms' charges, and gives any maximum of the density on a bond between two like atoms of a non-metal or metalloid to those atoms.", "The remaining notes are on the crystal's structure and ground state.", "In our tests on oxides, the gap in r²SCAN with a U missed measured ones by 0.5 eV on average, and was about as often too wide as too narrow.", "r²SCAN+U can choose the wrong magnetic order, or give one to a crystal that really has none."], "caution": "The crystal's structure or ground state is in some doubt; see the notes after the results.", "structure": {"cell": {"a": 7.665, "b": 6.139, "c": 8.134}, "sites": [["Zn", "4c", 0.0257, 0.25, 0.3093], ["Cr", "4a", 0, 0, 0], ["As", "4c", 0.3486, 0.25, 0.8246], ["O", "4c", 0.0112, 0.25, 0.54], ["O", "4c", 0.1496, 0.25, 0.9181], ["O", "4c", 0.3899, 0.25, 0.3925], ["O", "8d", 0.142, 0.5224, 0.2072]], "relaxed_in": "r²SCAN+U (U = 1 eV on Cr)", "starting_structure": "a calculated one from the Materials Project"}, "values": {"mean_charges_e": {"Zn": 1.37, "Cr": 1.91, "As": 2.86, "O": -1.23}, "mean_basin_volumes_Å3": {"Zn": 11.1, "Cr": 7.9, "As": 7.5, "O": 13.8}}, "ground_state": {"method": "r²SCAN+U", "program": "our DFT code", "energy_above_hull_meV_per_atom": 63, "magnetic_order": "ferromagnetic", "kind_of_order_is_decided_in_this_method": false}, "notes_on_the_results": {"notes": ["The remaining notes are on the crystal's structure and ground state.", "The crystal's relaxation began in space group P2_12_12_1 with 32 atoms in the primitive cell, and ended within 0.03 Å of the higher symmetry of space group Pnma.", "The magnetic order is undecided, since the lowest states are too close to rank with confidence."]}, "run_times": {"this_property": ["Our DFT code, r²SCAN+U single point with Bader charges (32 atoms, 120 k-points, spin-polarised): 80 s on 16 vCPUs (AMD EPYC)."]}}